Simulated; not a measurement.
{"formula": "YMg2Ga4", "space_group": "C2/c", "property": "plasma frequency and Fermi velocity", "method": {"name": "r²SCAN", "program": "The DFT code and BoltzTraP2 26.3.1", "known_error": "In our tests on 28 metals, its plasma frequencies missed the measured ones by 13% in the median and were mostly too high, most of all in the magnets Fe and FeSn, at 1.7 and 2.6 times the measured."}, "notes": ["BoltzTraP2 interpolated the bands from 1690 irreducible k-points. The sums over the Fermi surface are at 300 K, without spin–orbit coupling. The plasma frequency is Drude's, unscreened. All electrons are taken to have one mean free path λ, which isn't calculated. Correlations that make electrons heavier are left out."], "caution": "The crystal's structure or ground state is in some doubt; see the notes after the results.", "structure": {"cell": {"a": 16.4, "b": 5.83, "c": 5.962, "beta": 101.18}, "sites": [["Y", "4e", 0, 0.2325, 0.25], ["Mg", "8f", 0.1958, 0.5194, 0.0861], ["Ga", "8f", 0.0758, 0.2743, 0.7874], ["Ga", "8f", 0.1569, -0.0089, 0.5869]], "relaxed_in": "r²SCAN", "starting_structure": "a calculated one from the Alexandria database"}, "values": {"plasma_frequency_eV": 3.92, "rms_fermi_velocity_1e5_m_per_s": 5.39, "resistivity_times_mean_free_path_1e-16_ohm_m2": 19.4, "lowest_plasma_frequency_eV": 2.73, "highest_plasma_frequency_eV": 4.97, "resistivity_times_mean_free_path_along_best_axis_1e-16_ohm_m2": 13.1, "resistivity_times_mean_free_path_along_worst_axis_1e-16_ohm_m2": 31.5}, "ground_state": {"method": "r²SCAN", "program": "dft", "energy_above_hull_meV_per_atom": 42, "magnetic_order": "none"}, "notes_on_the_results": {"notes": ["The plasma frequency is 4.97 eV at 3° from c, 3.71 along b and 2.73 at 3° from the normal to the bc plane, with a root mean square of 3.92. On their own k-mesh, these sums have 0.40 states per eV and atom at the Fermi level.", "The resistivity times λ is 13.1 × 10⁻¹⁶ Ω m² at 3° from c, 21.5 along b and 31.5 at 3° from the normal to the bc plane, with a harmonic mean of 19.4.", "The remaining notes are on the crystal's structure and ground state.", "The crystal's relaxation moved far from the starting structure."]}, "run_times": {"this_property": ["r²SCAN single point with band energies, 7 runs (14 atoms, 200 k-points): from 14 s (bands at 80 k-points) to 65 s (bands at 1,690 k-points) on 16 vCPUs (AMD EPYC), summing to 3.8 min.", "BoltzTraP2, band interpolation and Boltzmann transport, 4 runs (14 atoms): from 3 s (5 bands, 80 irreducible k-points) to 14 s (6 bands, 1,690 irreducible k-points) on 4 vCPUs (Intel Xeon), summing to 27 s.", "Together these used 62 vCPU-minutes."]}}